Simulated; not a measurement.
{"formula": "AgIn5Te8", "space_group": "C2", "property": "band gap under pressure", "method": {"name": "r²SCAN+rVV10, from cells of slightly less and more volume with the shape and atoms relaxed, at 0 K", "program": "dft", "known_error": "In our tests of r²SCAN on nine mostly stiff crystals without moments, the gap's dE/d ln V was on average 1.0 eV from the measured one and its dE/dP 7 meV per GPa, though a soft crystal's error per GPa can be many times that."}, "notes": ["The slopes leave out spin–orbit coupling, which can change them.", "The remaining notes are on the crystal's structure and ground state.", "r²SCAN+rVV10 puts Cu's and Ag's filled d levels too high, so such a compound's gap is typically 0.6 to 1.1 eV too narrow, and can close.", "With spin–orbit coupling a gap in r²SCAN+rVV10 is usually too narrow, so it needn't be nearer the real one than the gap without."], "caution": "Some of these results are doubtful; see the notes after them.", "values": {"gap_slope_with_pressure_meV_per_GPa": 11.3, "gap_slope_with_log_volume_eV": -0.32, "least_direct_gap_slope_with_log_volume_eV": -0.32, "hydrostatic_bulk_modulus_GPa": 28.6}, "structure": {"cell": {"a": 8.858, "b": 12.461, "c": 8.863, "beta": 90.23}, "sites": [["Ag", "2a", 0, 0, 0], ["In", "2a", 0, 0.4843, 0], ["In", "2b", 0, 0.0081, 0.5], ["In", "2b", 0, 0.4939, 0.5], ["In", "4c", 0.2369, 0.2458, 0.2454], ["Te", "4c", 0.0185, 0.6318, 0.2478], ["Te", "4c", 0.0333, 0.1346, 0.7537], ["Te", "4c", 0.2425, 0.8598, 0.0234], ["Te", "4c", 0.2445, 0.8602, 0.4747]], "relaxed_in": "r²SCAN+rVV10", "starting_structure": "a calculated one from the Materials Project"}, "ground_state": {"method": "r²SCAN+rVV10", "program": "dft", "energy_above_hull_meV_per_atom": 0, "band_gap_eV": 0.54, "band_gap_with_spin_orbit_eV": 0.38, "magnetic_order": "none"}, "notes_on_the_results": {"notes": ["With 2% less and more volume (steps of 0.02 in ln V), and the shape and atoms relaxed, the pressure changes by +0.60 and −0.54 GPa, which is a bulk modulus of 28.6 GPa. Each 1% of volume changes a by 0.35%, b by 0.30% and c by 0.36%, and the angles too.", "The r²SCAN+rVV10 gap changes by +5 meV when squeezed and by −8 meV when stretched, so dE/d ln V is −0.32 eV and dE/dP is 11.3 meV per GPa.", "The gap stays direct, so the least direct gap has nearly the same slope.", "A slope of under 1 eV in the volume is within the method's error, so even its sign is unsure."]}, "run_times": {"this_property": ["r²SCAN+rVV10 relaxation in a fixed cell, 7 runs (14 atoms, 72 k-points): from 20 s (1 step) to 73 s (5 steps) on 16 vCPUs (Intel Xeon), summing to 6.1 min.", "r²SCAN+rVV10 single point with band energies, 3 runs (14 atoms, 48 k-points, bands at 50 k-points): 28 to 43 s each on 16 vCPUs (Intel Xeon), summing to 1.8 min.", "Together these used 2.1 vCPU-hours."]}}